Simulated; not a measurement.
{"formula": "Pd2SnTe3", "space_group": "P-3m1", "property": "electric field gradients and quadrupole couplings", "method": {"name": "r²SCAN+rVV10", "program": "our DFT code", "known_error": "In our tests on 74 crystals, 83 quadrupole couplings of various elements lay typically 10% from the measured ones, and within 25% four times in five, though small ones can be far off."}, "notes": ["The gradients are for atoms at rest. Vzz is the tensor's principal value of largest size. A coupling is the size of eQVzz/h, for the isotope's tabulated quadrupole moment Q (Stone, IAEA, INDC(NDS)-0833, 2021). A site's number counts its element's sites in the structure's order.", "Spin–orbit coupling is left out, which can move the gradients at and beside Sn and Te. In our tests it moved some heavy elements' by next to nothing, and Bi's in Bi₂Se₃ by over half."], "caution": "Some of these results are doubtful; see the notes after them.", "values": {"sites": {"Pd1": {"Vzz_1e21_V_per_m2": 1.23, "asymmetry": 0.0, "Vzz_axis": "along c", "isotope": "105Pd", "quadrupole_coupling_size_MHz": 19.6, "highest_NQR_line_MHz": 5.87}, "Pd2": {"Vzz_1e21_V_per_m2": 4.93, "asymmetry": 0.16, "Vzz_axis": "towards a neighbouring Sn", "isotope": "105Pd", "quadrupole_coupling_size_MHz": 78.6, "highest_NQR_line_MHz": 23.5}, "Sn": {"Vzz_1e21_V_per_m2": -1.43, "asymmetry": 0.0}, "Te": {"Vzz_1e21_V_per_m2": -7.03, "asymmetry": 0.13}}}, "structure": {"cell": {"a": 7.997, "c": 5.258}, "sites": [["Pd", "1a", 0, 0, 0], ["Pd", "3e", 0.5, 0, 0], ["Sn", "2d", "1/3", "2/3", 0.2995], ["Te", "6i", 0.1715, 0.8285, 0.7357]], "relaxed_in": "r²SCAN+rVV10", "starting_structure": "a calculated one from the Alexandria database"}, "ground_state": {"method": "r²SCAN+rVV10", "program": "our DFT code", "energy_above_hull_meV_per_atom": 53, "magnetic_order": "none"}, "notes_on_the_results": {"notes": ["At Pd1, a coarser mesh of k-points changes the gradient by 8%.", "By Löwdin's projections, Pd1's d orbitals hold 9.24 electrons, and dxy + dx²−y² − (dxz + dyz)/2 − dz² is −0.03, with z along the axis of Vzz; Pd2's d orbitals hold 9.24 electrons, and dxy + dx²−y² − (dxz + dyz)/2 − dz² is −0.14, with z along the axis of Vzz. These counts move charge from anions to cations, so they compare only between sites with like neighbours, and to about 0.03 electron. A positive imbalance makes Vzz more positive, but uneven p orbitals, which aren't counted, often outweigh it.", "The gradient at Pd1 and Pd2 is what is left of large parts that cancel. In our repeats of gradients over 0.3 × 10²¹ V/m² that passed our other checks, our DFT code's and VASP's sizes differed by over a quarter at 3 of 36 sites of Pd and 12 of 55 of Pt.", "At Sn and Te, a coarser mesh of k-points may change the gradient by up to a quarter, or by 0.04 × 10²¹ V/m² where it is small."]}, "run_times": {"this_property": ["Our DFT code, r²SCAN+rVV10 single point with electric field gradients, 2 runs (12 atoms): 17 s (480 k-points) and 21 s (768 k-points) on 16 vCPUs (AMD EPYC).", "Our DFT code, r²SCAN+rVV10 single point (12 atoms, 480 k-points): 20 s on 16 vCPUs (AMD EPYC).", "Together these used 15 vCPU-minutes."]}}